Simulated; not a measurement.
{"material": "amorphous SiO₂/largely crystalline HfO₂ with an oxide layer of 75% P and 25% Pr", "family": "dipole layers between amorphous silica and largely crystalline hafnia", "design": {"dopant": "P", "codopant": "Pr", "share": 25}, "added_cations_1e14_per_cm2": {"P": 5.44, "Pr": 1.81}, "method": "Learned potentials made this structure. NEP89 quenched the two films, and PET-MAD relaxed them, and then, with every mass set to 25 u, melted the middle of the stack at 5000 K, held it at 3200 K for 4.5 ps, cooled it to 1400 K in 9 ps and then to 100 K, and relaxed it. r²SCAN in our DFT code at 500 eV (PAW, Γ point, dipole correction) then relaxed it for up to 12 steps, towards 0.12 eV/Å. Atoms tagged 0 stayed where the potentials put them, and those tagged 2 moved as one body. The undoped stacks' and crystalline oxides' values were calculated beforehand in our DFT code, with the same PAW files. A threshold shift is the vacuum step of a blank, which is the same stack with a layer of HfO₂, less this stack's. The learned potential is poor for open 4f shells, so it melted La in place of Pr, and only the DFT relaxation tells the two apart. There Pr is trivalent, with its 4f electrons held in the core, so their levels are left out of the gap. In trials with P alone, no chain of bonds joined the silica to the hafnia in 3 of 16 cells. The shift of such a cell is that of two separate faces with the oxide between them, and not of a bonded gate stack.", "check_against_measurements": "This method missed its check: for six elements, differences between mean shifts were 0.32 V off, where 0.25 was allowed and predicting no change gives 0.44. That supports a large change's direction, and not its size. The other quantities are unchecked. No measured shift was compared for P. No measured shift was compared for Pr.", "limits": "There is no silicon channel, gate metal or fixed charge, and the layer was put at the interface by hand. The potentials have no explicit long-range electrostatics. PET-MAD's energies favour large dipoles more than r²SCAN's do, so it probably exaggerates differences between layers. The slab's free faces can set its gap. The melt's height is fixed by an assumed volume for each oxide, which the added thickness mostly repeats.", "note": "This is one small glass. Its step scatters from glass to glass by 0.6 to 1.2 V, depending on the layer, so only the mean of many is a prediction. A state's shares are as our DFT code divides it among the atoms, and another division would give other shares.", "caution": "Some of these results are doubtful; see the notes after them.", "zero_of_the_shifts": "The blank only adds HfO₂ to HfO₂, which should shift nothing, yet its vacuum step lies 0.26 ± 0.05 V from that of the stack with no layer, for an unknown cause. So the zero of these shifts is unsure by about that much, and those from the blank were mostly more negative than the measured ones.", "threshold_shift_of_all_cells_V": {"mean": -0.481, "standard_error": 0.098, "cells": 127, "mean_from_the_stack_with_no_layer": -0.208}, "r2SCAN": {"vacuum_step_hafnia_less_silica_eV": -0.453, "slab_gap_eV": 4.263, "highest_filled_state_shares": {"O": 0.94, "Si": 0.0, "Hf": 0.05, "P": 0.0, "Pr": 0.0}, "lowest_empty_state_shares": {"O": 0.4, "Si": 0.0, "Hf": 0.6, "P": 0.0, "Pr": 0.0}, "threshold_shift_V": -0.343, "largest_force_left_eV_per_angstrom": 0.097, "dopants": {"P": {"effective_coordination_number": 3.88, "oxygen_bond_angstrom": 1.535, "share_of_its_oxygens_on_Si": 0.27, "share_of_its_oxygens_on_Hf": 0.36}, "Pr": {"effective_coordination_number": 4.54, "oxygen_bond_angstrom": 2.342, "share_of_its_oxygens_on_Si": 0.3, "share_of_its_oxygens_on_Hf": 0.2}}, "Si_O_Si_bridges": 44, "oxygens_on_one_Si": 8, "O_O_bonds": 0}, "structure_from_the_learned_potentials": {"cell_angstrom": [10.5, 10.5, 30.0], "elements": "O Si O O Si O O O Si O O O Si Si O O Si O O Si Si Si O O O O O O O Si Si O O Si O Si Si O Si O O O O O O O Si O O Si O Si O Si O Si O O O Si O O O Si O O Si Si O O O O O O Hf O O Hf O Hf O Hf O O Hf O O O O O O Hf O O Hf Hf O O Hf O Hf O O O O O O Hf Hf Hf O Hf O Hf Hf O Hf O O O O Hf O O O Hf Hf O O Hf O O O Hf O O Hf O O O Hf O O O P O O O O O O P P O O O O O P O P O O O O Pr O P O Pr", "tags": "11101001111001111000000001101101110011010000100011111010011010010000101122212222121121212211212111112211211111222112112211221221122212111222122111111111111111111111111111", "positions_angstrom": [[0.06, 8.861, 12.153], [9.936, 10.082, 12.999], [5.986, 6.17, 9.012], [5.727, 4.44, 7.311], [6.277, 7.584, 11.204], [9.86, 3.636, 5.911], [4.069, 10.345, 7.649], [9.46, 0.933, 12.196], [2.309, 0.135, 13.537], [6.749, 3.796, 9.688], [7.555, 7.76, 10.244], [3.89, 1.062, 5.307], [5.192, 7.603, 6.095], [6.198, 2.395, 10.301], [0.811, 4.595, 9.784], [3.118, 5.979, 9.268], [1.478, 5.988, 9.314], [2.062, 2.992, 5.66], [9.553, 6.292, 6.069], [6.739, 4.906, 8.468], [4.602, 10.347, 6.104], [10.162, 10.208, 6.537], [0.714, 2.523, 7.847], [4.682, 3.587, 5.223], [3.867, 2.398, 7.566], [8.642, 9.55, 13.79], [2.578, 3.4, 11.166], [0.279, 1.008, 5.739], [8.875, 1.847, 9.49], [8.467, 8.68, 9.344], [3.622, 2.554, 5.946], [0.985, 7.077, 10.448], [4.953, 2.59, 11.323], [7.292, 8.612, 13.85], [6.201, 0.14, 6.272], [4.479, 6.776, 8.939], [0.389, 7.301, 11.937], [0.699, 1.908, 10.22], [4.22, 1.172, 8.591], [3.3, 1.114, 9.902], [7.399, 4.626, 5.335], [4.439, 8.884, 5.397], [8.222, 4.952, 7.782], [5.248, 6.187, 5.3], [5.738, 1.44, 9.069], [1.017, 6.368, 7.776], [5.783, 4.693, 5.718], [9.318, 7.638, 8.404], [8.956, 9.852, 10.375], [0.979, 3.397, 10.903], [2.873, 1.172, 12.466], [3.434, 2.055, 11.235], [2.667, 9.135, 13.052], [8.778, 4.847, 6.235], [6.448, 8.652, 12.427], [7.301, 9.563, 6.774], [8.658, 9.953, 5.996], [0.698, 0.24, 13.845], [9.115, 7.974, 18.977], [10.303, 7.266, 7.16], [7.174, 1.472, 11.221], [10.142, 0.188, 8.091], [4.367, 7.405, 7.465], [8.603, 0.887, 10.797], [7.586, 9.566, 8.377], [0.325, 8.695, 6.506], [10.347, 1.604, 8.858], [0.586, 2.57, 6.232], [0.172, 3.588, 12.253], [6.732, 8.081, 6.372], [7.12, 0.886, 17.242], [4.85, 7.664, 10.376], [8.716, 9.456, 22.763], [5.217, 6.734, 22.962], [1.718, 8.208, 24.348], [4.794, 5.137, 18.939], [3.459, 1.812, 24.772], [10.464, 0.371, 23.242], [5.21, 4.204, 22.765], [10.464, 5.62, 23.249], [1.741, 5.448, 19.401], [5.219, 8.207, 24.352], [5.194, 5.864, 16.256], [3.48, 8.036, 21.06], [6.965, 0.37, 23.249], [3.441, 0.111, 21.049], [6.963, 1.809, 24.777], [7.191, 2.822, 20.405], [10.467, 9.503, 24.715], [1.715, 6.733, 22.96], [8.756, 0.288, 19.25], [4.805, 4.223, 17.056], [1.713, 1.484, 22.956], [9.322, 2.677, 18.114], [8.711, 2.956, 24.353], [1.752, 9.3, 20.677], [5.184, 2.594, 18.899], [6.912, 5.236, 21.106], [8.665, 9.128, 20.58], [6.927, 0.121, 21.065], [1.711, 2.955, 24.349], [6.97, 9.503, 24.725], [3.353, 2.808, 20.626], [4.016, 7.102, 13.667], [3.466, 7.064, 24.772], [8.852, 5.036, 18.754], [1.652, 2.743, 18.509], [3.546, 1.247, 19.293], [10.476, 1.318, 19.401], [3.418, 6.682, 19.58], [10.463, 1.809, 24.773], [3.465, 5.62, 23.247], [8.716, 6.734, 22.961], [0.062, 6.832, 19.539], [1.714, 3.995, 20.695], [8.714, 1.486, 22.96], [8.591, 4.222, 20.71], [0.047, 0.168, 21.099], [3.469, 9.506, 24.723], [10.468, 7.061, 24.776], [0.033, 8.118, 21.061], [6.866, 1.183, 19.274], [5.222, 9.454, 22.767], [5.215, 1.482, 22.963], [3.569, 5.296, 21.168], [8.718, 8.207, 24.35], [6.964, 5.619, 23.25], [5.202, 0.037, 19.188], [3.676, 0.968, 17.196], [3.464, 0.37, 23.246], [6.954, 4.252, 24.726], [1.721, 9.455, 22.762], [6.969, 8.106, 20.706], [5.211, 2.958, 24.351], [4.694, 7.967, 18.748], [10.431, 2.91, 20.611], [5.278, 9.057, 20.607], [8.705, 4.206, 22.768], [6.968, 7.06, 24.777], [1.711, 4.204, 22.766], [5.229, 4.004, 20.539], [10.456, 4.252, 24.722], [3.46, 4.255, 24.723], [1.69, 0.253, 19.143], [2.678, 7.723, 13.829], [6.388, 3.108, 16.414], [0.354, 4.644, 17.496], [7.871, 1.68, 14.947], [6.855, 6.141, 11.899], [3.12, 0.47, 14.909], [7.951, 7.069, 13.928], [4.001, 1.395, 15.787], [1.529, 3.6, 17.19], [1.059, 2.81, 16.0], [2.343, 8.002, 15.278], [10.318, 5.421, 21.101], [2.746, 4.483, 17.077], [3.9, 2.867, 15.55], [9.333, 4.119, 17.588], [6.41, 8.841, 15.121], [6.809, 1.699, 16.005], [9.467, 6.449, 12.06], [1.745, 7.916, 19.119], [1.497, 6.92, 13.085], [5.48, 0.977, 15.385], [4.669, 7.985, 16.26], [8.244, 4.64, 13.322], [8.128, 6.022, 12.806], [8.797, 4.298, 16.216], [9.702, 3.017, 14.211]]}, "structure_after_r2SCAN": {"cell_angstrom": [10.5, 10.5, 30.0], "elements": "O Si O O Si O O O Si O O O Si Si O O Si O O Si Si Si O O O O O O O Si Si O O Si O Si Si O Si O O O O O O O Si O O Si O Si O Si O Si O O O Si O O O Si O O Si Si O O O O O O Hf O O Hf O Hf O Hf O O Hf O O O O O O Hf O O Hf Hf O O Hf O Hf O O O O O O Hf Hf Hf O Hf O Hf Hf O Hf O O O O Hf O O O Hf Hf O O Hf O O O Hf O O Hf O O O Hf O O O P O O O O O O P P O O O O O P O P O O O O Pr O P O Pr", "tags": "11101001111001111000000001101101110011010000100011111010011010010000101122212222121121212211212111112211211111222112112211221221122212111222122111111111111111111111111111", "positions_angstrom": [[-0.063, 8.723, 12.082], [9.881, 9.958, 12.954], [5.992, 6.179, 8.993], [5.727, 4.44, 7.311], [6.243, 7.561, 11.186], [9.86, 3.636, 5.911], [4.069, 10.345, 7.649], [9.431, 0.862, 12.208], [2.275, -0.079, 13.406], [6.728, 3.794, 9.684], [7.533, 7.775, 10.243], [3.89, 1.062, 5.307], [5.192, 7.603, 6.095], [6.183, 2.392, 10.307], [0.871, 4.52, 9.738], [3.131, 5.949, 9.241], [1.492, 5.937, 9.292], [2.062, 2.992, 5.66], [9.553, 6.292, 6.069], [6.739, 4.906, 8.468], [4.602, 10.347, 6.104], [10.162, 10.208, 6.537], [0.714, 2.523, 7.847], [4.682, 3.587, 5.223], [3.867, 2.398, 7.566], [8.608, 9.454, 13.782], [2.547, 3.328, 11.252], [0.279, 1.008, 5.739], [8.88, 1.858, 9.492], [8.459, 8.674, 9.344], [3.622, 2.554, 5.946], [0.954, 7.01, 10.402], [4.932, 2.552, 11.322], [7.274, 8.502, 13.834], [6.201, 0.14, 6.272], [4.479, 6.776, 8.939], [0.3, 7.173, 11.871], [0.712, 1.852, 10.212], [4.22, 1.172, 8.591], [3.286, 1.107, 9.882], [7.399, 4.626, 5.335], [4.439, 8.884, 5.397], [8.222, 4.952, 7.782], [5.248, 6.187, 5.3], [5.738, 1.436, 9.066], [1.017, 6.368, 7.776], [5.783, 4.693, 5.718], [9.318, 7.638, 8.404], [8.956, 9.86, 10.349], [0.968, 3.351, 10.897], [2.863, 1.017, 12.408], [3.419, 1.993, 11.251], [2.597, 8.933, 12.864], [8.778, 4.847, 6.235], [6.411, 8.599, 12.426], [7.301, 9.563, 6.774], [8.658, 9.953, 5.996], [0.684, 0.048, 13.765], [8.943, 7.784, 18.78], [10.303, 7.266, 7.16], [7.177, 1.484, 11.217], [10.142, 0.188, 8.091], [4.367, 7.405, 7.465], [8.598, 0.883, 10.791], [7.586, 9.566, 8.377], [0.325, 8.695, 6.506], [10.347, 1.604, 8.858], [0.586, 2.57, 6.232], [0.079, 3.557, 12.176], [6.732, 8.081, 6.372], [6.994, 0.7, 17.059], [4.832, 7.68, 10.34], [8.544, 9.253, 22.561], [5.044, 6.53, 22.76], [1.545, 8.005, 24.146], [4.611, 4.943, 18.744], [3.286, 1.609, 24.57], [10.291, 0.168, 23.04], [5.037, 4.001, 22.563], [10.291, 5.417, 23.047], [1.576, 5.252, 19.206], [5.046, 8.004, 24.15], [5.06, 5.624, 16.056], [3.31, 7.838, 20.861], [6.792, 0.166, 23.047], [3.273, -0.086, 20.854], [6.79, 1.606, 24.575], [7.038, 2.627, 20.198], [10.294, 9.3, 24.513], [1.542, 6.53, 22.758], [8.596, 0.096, 19.053], [4.633, 4.016, 16.87], [1.541, 1.281, 22.754], [9.157, 2.499, 17.897], [8.538, 2.753, 24.151], [1.58, 9.107, 20.474], [5.024, 2.404, 18.714], [6.743, 5.033, 20.903], [8.5, 8.937, 20.378], [6.768, -0.074, 20.872], [1.539, 2.752, 24.147], [6.797, 9.3, 24.523], [3.17, 2.617, 20.417], [3.958, 6.861, 13.326], [3.294, 6.86, 24.57], [8.673, 4.854, 18.557], [1.499, 2.542, 18.253], [3.386, 1.052, 19.107], [10.31, 1.122, 19.183], [3.24, 6.491, 19.387], [10.291, 1.605, 24.571], [3.292, 5.417, 23.045], [8.543, 6.531, 22.759], [-0.108, 6.646, 19.342], [1.544, 3.805, 20.499], [8.541, 1.283, 22.758], [8.424, 4.023, 20.513], [-0.118, -0.03, 20.887], [3.296, 9.302, 24.521], [10.295, 6.858, 24.574], [-0.136, 7.913, 20.866], [6.707, 0.99, 19.083], [5.049, 9.251, 22.565], [5.042, 1.279, 22.761], [3.4, 5.105, 20.966], [8.545, 8.004, 24.148], [6.791, 5.416, 23.048], [5.05, -0.155, 19.012], [3.606, 0.723, 17.035], [3.291, 0.167, 23.044], [6.782, 4.048, 24.524], [1.548, 9.252, 22.56], [6.801, 7.916, 20.519], [5.038, 2.754, 24.149], [4.534, 7.766, 18.552], [10.273, 2.71, 20.388], [5.114, 8.864, 20.424], [8.533, 4.003, 22.566], [6.796, 6.856, 24.575], [1.539, 4.001, 22.564], [5.064, 3.819, 20.338], [10.284, 4.048, 24.52], [3.287, 4.052, 24.521], [1.532, 0.065, 18.943], [2.67, 7.515, 13.632], [6.24, 2.92, 16.243], [0.188, 4.47, 17.319], [7.764, 1.522, 14.781], [6.784, 6.089, 11.813], [3.088, 0.155, 14.785], [7.947, 6.962, 13.832], [3.913, 1.154, 15.628], [1.359, 3.438, 16.973], [0.87, 2.687, 15.762], [2.435, 7.787, 15.104], [10.146, 5.223, 20.897], [2.574, 4.322, 16.854], [3.723, 2.614, 15.381], [9.168, 3.95, 17.394], [6.4, 8.675, 15.113], [6.695, 1.525, 15.828], [9.392, 6.304, 11.934], [1.573, 7.732, 18.917], [1.382, 6.754, 13.023], [5.391, 0.796, 15.182], [4.633, 7.781, 16.166], [8.129, 4.524, 13.196], [8.057, 5.913, 12.706], [8.638, 4.154, 16.024], [9.557, 2.895, 14.105]]}, "notes_on_the_results": {"known_limit": "Where our DFT code holds a lanthanide's 4f shell in the core, it uses pslibrary's PAW files with an added f projector. That projector was set by agreement with VASP, so a repeat in VASP isn't wholly independent. "}, "run_times": ["melt and quench of 2 cells with the learned potential PET-MAD, 64 runs (170 atoms): 2,153 to 7,219 s each on 4 vCPUs (AMD EPYC, Intel Xeon).", "r²SCAN relaxation in our DFT code, 128 runs (170 atoms): 154 to 1,458 s each on 16 vCPUs (AMD EPYC, Intel Xeon).", "HSE06 single point in our DFT code, 4 runs (170 atoms): 589 to 889 s each on 16 vCPUs (AMD EPYC, Intel Xeon)."]}